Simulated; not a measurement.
{"formula": "SnTe3O8", "space_group": "Ia-3", "property": "doping limits", "method": {"name": "r²SCAN supercells of the charged native defects, at one k-point, corrected for their size, and set against HSE06's band edges", "program": "VASP 6.6.1, with our DFT code for the band edges and the permittivity, and pydefect 0.10.1 for the correction", "known_error": "Where two crystals' limits differed by 0.75 eV or more, the one with the lower value had reached the higher measured carrier density in 26 of 26 p-type pairs, mostly against three oxides, and 36 of 47 n-type ones, and in wide gaps the limits can be too hopeful by 0.7 eV or more."}, "notes": ["The limits are from vacancies of Sn, Te and O; interstitial Sn, Te and O; the antisites O on Te, O on Sn, Te on O, Te on Sn, Sn on O and Sn on Te. Net charges are in brackets, with any spin. With its electrons paired, each is taken at its usual charges, or, if it has none, at growing charges of both signs, up to one that is too great for it, and beyond 4 only as far as its ions' full charges lead. Unpaired electrons are tried where one of those states has a level for them. A listed state needn't be the defect's stable one anywhere in the gap, and at a high charge may include carriers that the host traps beside it. The supercell has 48 atoms, and its images lie 9.7 Å apart. There, at one mean-value k-point, away from Γ, VASP relaxed 101 defect structures with PBEsol, and then, with r²SCAN, each defect's best at each charge that it held. A relaxation stops, often at its first step in the second functional, once it is predicted to gain under 4 meV more in the first or 8 meV in the second, and that gain is counted. One that runs out of steps may have up to 50 meV left. The size correction (after Kumagai and Oba) uses a static permittivity of 64.", "A limit is the Fermi level at which the first of these native defects costs nothing, and says nothing of whether a dopant dissolves or is shallow.", "The remaining notes are on the crystal's structure and ground state.", "The gap in r²SCAN is typically 20 to 30% too narrow, by our tests."], "values": {"host_band_gap_eV": 4.65, "p_type_limit_above_valence_band_eV": null, "n_type_limit_below_conduction_band_eV": null, "growth_for_these_limits": "the best for each doping"}, "structure": {"cell": {"a": 11.256}, "sites": [["Sn", "8a", 0, 0, 0], ["Te", "24d", 0.2024, 0, 0.25], ["O", "16c", 0.1662, 0.1662, 0.1662], ["O", "48e", 0.0674, 0.1391, 0.5966]], "relaxed_in": "r²SCAN", "starting_structure": "a measured one from the Crystallography Open Database"}, "ground_state": {"method": "r²SCAN", "program": "our DFT code", "energy_above_hull_meV_per_atom": 0, "magnetic_order": "none"}, "notes_on_the_results": {"notes": ["Aligned by the mean electrostatic potential, HSE06's valence-band top lies 0.57 eV below r²SCAN's, and its conduction-band bottom 0.26 eV above r²SCAN's, whose gap is 3.82 eV with the supercell's settings. These values leave out spin–orbit coupling, which narrows the ground state's gap by 0.05 eV. HSE06 can make a gap this wide too narrow, and both limits too hopeful. In our tests the limits were up to 0.7 eV too hopeful in main-group oxides and nitrides, and the gaps fell shortest in salts, while those of titanates and a tantalate were about right. The chemical potentials are bounded by the crystal's competing phases, calculated in our DFT code with r²SCAN at 0 K, and by O₂ at 1000 K and 1 bar, with free energies from CODATA and the NIST-JANAF tables. Any lower form of its own formula is ignored.", "p-type limit: not settled, since the whole cell rearranged around one form of Te on O (6+) and one form of Sn on O (6+), which might pin first. The structures that did settle put it at 1.86 eV or more, counted from the valence-band top into the gap. With the Fermi level at that value, Te on Sn (2+) costs nothing. This is with chemical potentials, counted from the elements at 0 K, of −3.41 eV for Sn, −1.04 eV for Te and −1.10 eV for O, in equilibrium with O₂ gas at 1000 K and 1 bar and solid SnO₂ from the Materials Project.", "In that growth, with the Fermi level at the valence-band top, the formation energies, in the order in which the donors would pin it, are −3.71 eV for Te on Sn (2+), −3.33 eV for the O vacancy (2+), −8.22 eV for Te on O (6+), −7.77 eV for Sn on O (6+), −1.14 eV for Te on Sn (+, spin 1/2), −4.34 eV for interstitial Sn (4+), −5.26 eV for Te on O (5+, spin 1/2), −5.13 eV for interstitial Te (5+, spin 1/2), −6.01 eV for interstitial Te (6+), −4.00 eV for interstitial Te (4+), −3.96 eV for Te on O (4+), −4.11 eV for Sn on O (5+, spin 1/2), −3.05 eV for Sn on O (4+), −1.52 eV for Te on O (3+, spin 1/2), −1.46 eV for interstitial Sn (3+, spin 1/2), −0.65 eV for Sn on O (3+, spin 1/2), −0.07 eV for the O vacancy (+, spin 1/2), 0.18 eV for Te on O (2+), 0.45 eV for interstitial Sn (2+), 1.43 eV for Sn on O (2+), 2.73 eV for Te on O (+, spin 1/2), 4.09 eV for interstitial Sn (+, spin 1/2), 4.64 eV for Sn on O (+, spin 1/2) and 7.24 eV for O on Te (+, spin 1/2). For a lower form of interstitial Te (6+), interstitial Te (3+), a lower form of interstitial Sn (3+, spin 1/2), O on Sn (2+), O on Sn (4+) and a lower form of Sn on O (4+) there is only a rough estimate from PBEsol, by which each would pin the Fermi level later. Te on Sn (2+) has 6 O at 1.93 Å, where Sn had 6 O at 2.05 Å.", "n-type limit: not settled, since the whole cell rearranged around O on Sn (6−), which might pin first. The structures that did settle put it at 1.13 eV or more, counted from the conduction-band bottom into the gap. With the Fermi level at that value, the Sn vacancy (4−) costs nothing. This is with chemical potentials, counted from the elements at 0 K, of −2.37 eV for Sn, 0.00 eV for Te and −1.62 eV for O, in equilibrium with elemental Te and solid SnO₂ from the Materials Project.", "In that growth, with the Fermi level at the conduction-band bottom, the formation energies, in the order in which the acceptors would pin it, are −4.53 eV for the Sn vacancy (4−), −4.36 eV for the Te vacancy (4−), −1.77 eV for interstitial O (2−), −1.31 eV for Sn on Te (2−), −2.06 eV for O on Te (4−), −1.46 eV for the Te vacancy (3−, spin 1/2), 0.51 eV for O on Te (3−, spin 1/2), 0.49 eV for Sn on Te (−, spin 1/2), 0.76 eV for interstitial O (−, spin 1/2), 1.63 eV for Te on O (2−), 2.72 eV for O on Te (2−), 4.12 eV for Sn on O (2−), 4.56 eV for O on Sn (2−), 2.47 eV for Te on O (−, spin 1/2), 5.27 eV for Sn on O (−, spin 1/2), 5.61 eV for O on Te (−, spin 1/2) and 7.82 eV for O on Sn (−, spin 1/2). For O on Te (6−), O on Sn (4−), O on Sn (3−), Te on O (4−) and Sn on O (4−) there is only a rough estimate from PBEsol, by which each would pin the Fermi level later. Around the Sn vacancy (4−), its 6 nearest O (at first 2.05 Å away) move about 0.2 Å outwards.", "O on Te (2+) is left out, since it doesn't hold that charge here, and takes electrons from the valence band or from distant atoms. Whether a defect holds a charge was tested only in PBEsol or r²SCAN, so a state that is left out might be held with the Fermi level between r²SCAN's band edge and HSE06's. A hole or an electron in a wide orbital that is made of a band's own states is taken to move with that band's edge from r²SCAN to HSE06. The formation energies above include that change, which is 0.57 eV for O on Te (+, spin 1/2)."]}, "run_times": {"this_property": ["Our DFT code, r²SCAN single point (48 atoms, 3×3×3 k-mesh): 22 s on 4 vCPUs (Intel Xeon).", "Our DFT code, HSE06 single point (48 atoms, 2×2×2 k-mesh): 2.0 min on 16 vCPUs (Intel Xeon).", "Our DFT code, r²SCAN single point with band energies (48 atoms, 3×3×3 k-mesh, bands at 4 k-points): 21 s on 16 vCPUs (AMD EPYC).", "Our DFT code, r²SCAN DFPT Γ-point phonons, permittivity and Born charges with their ground state (48 atoms, 3×3×3 k-mesh, further k-points of its own for the field's response): 3.2 min on 16 vCPUs (AMD EPYC).", "pydefect, finite-size charge corrections, 142 runs: 1 to 4 s each on 4 vCPUs, summing to 5.8 min.", "Our DFT code, r²SCAN DFPT permittivity and Born charges with their ground state (48 atoms, 3×3×3 k-mesh, further k-points of its own for the field's response): 49 s on 16 vCPUs (AMD EPYC).", "Our DFT code, RPA@r²SCAN dielectric matrix at one q-point with its ground state (48 atoms, 1 k-point, 2,975 empty bands, 100 eV screening cutoff): 3.3 min on 16 vCPUs (Intel Xeon).", "Our DFT code, DD-RSH-CAM single point (48 atoms, 2×2×2 k-mesh): 4.8 min on 16 vCPUs (Intel Xeon).", "Its runs, timed or not, include those on the perfect crystal, and any on an element, but not those behind its hull of competing phases."]}}